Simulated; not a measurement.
{"formula": "MgMn5FeO12", "space_group": "P1", "property": "Bader charges", "method": {"name": "r²SCAN+U+rVV10 (U = 1.7 eV on Mn and 2.5 eV on Fe), with Bader's analysis of the density", "program": "our DFT code", "known_error": "In our tests on over 100 crystals, our DFT code's and VASP's mean charges of an element differed by 0.01 e in the median, and by about 0.3 e at most, in perchlorates, where our DFT code's match a calculation with all the electrons."}, "notes": ["Sites are numbered by element in the order of the structure's list, and are given only where an element's atoms differ by 0.05 e or more.", "A Bader charge is not an oxidation state: in a salt it's usually smaller, and in an alloy it also counts how the atoms share the space.", "Our own script averages the atoms' charges, and gives any maximum of the density on a bond between two like atoms of a non-metal or metalloid to those atoms.", "The remaining notes are on the crystal's structure and ground state.", "In our tests on oxides, the gap in r²SCAN with a U missed measured ones by 0.5 eV on average, and was about as often too wide as too narrow.", "r²SCAN+U+rVV10 can choose the wrong magnetic order, or give one to a crystal that really has none."], "caution": "The crystal's structure or ground state is in some doubt; see the notes after the results.", "structure": {"cell": {"a": 4.99, "b": 4.988, "c": 9.454, "alpha": 84.33, "beta": 80.45, "gamma": 61.06}, "sites": [["Mg", "1a", -0.0117, -0.0001, 0.0056], ["Mn", "1a", 0.0915, 0.6535, 0.7458], ["Mn", "1a", 0.422, 0.9842, 0.7458], ["Mn", "1a", 0.5783, 0.6551, 0.2669], ["Mn", "1a", 0.7592, 0.3207, 0.7333], ["Mn", "1a", 0.906, -0.0128, 0.2875], ["Fe", "1a", 0.2446, 0.321, 0.2707], ["O", "1a", 0.057, 0.3028, 0.8514], ["O", "1a", 0.1641, 0.9481, 0.6379], ["O", "1a", 0.2226, 0.6575, 0.3738], ["O", "1a", 0.2608, 0.9796, 0.1618], ["O", "1a", 0.3451, 0.69, 0.8645], ["O", "1a", 0.438, 0.3277, 0.6466], ["O", "1a", 0.5531, 0.9668, 0.3741], ["O", "1a", 0.6423, 0.3074, 0.1612], ["O", "1a", 0.7369, 0.9837, 0.8513], ["O", "1a", 0.7815, 0.6709, 0.6467], ["O", "1a", 0.8611, 0.3294, 0.3753], ["O", "1a", 0.9282, 0.6897, 0.1618]], "relaxed_in": "r²SCAN+U+rVV10 (U = 1.7 eV on Mn and 2.5 eV on Fe)", "starting_structure": "a calculated one from the Materials Project"}, "values": {"mean_charges_e": {"Mg": 1.77, "Mn": 1.94, "Fe": 1.91, "O": -1.12}, "charges_of_unlike_sites_e": {"Mn1": 1.98, "Mn2": 1.98, "Mn3": 1.99, "Mn4": 1.82, "Mn5": 1.95, "O1": -1.21, "O2": -0.99, "O3": -1.04, "O4": -1.21, "O5": -1.19, "O6": -1.03, "O7": -1.03, "O8": -1.21, "O9": -1.21, "O10": -1.03, "O11": -1.05, "O12": -1.21}, "mean_basin_volumes_Å3": {"Mg": 4.9, "Mn": 7.0, "Fe": 7.7, "O": 13.0}}, "ground_state": {"method": "r²SCAN+U+rVV10", "program": "our DFT code", "energy_above_hull_meV_per_atom": 103, "magnetic_order": "ferrimagnetic", "kind_of_order_is_decided_in_this_method": false}, "notes_on_the_results": {"notes": ["The remaining notes are on the crystal's structure and ground state.", "Another structure of this formula, one from the Materials Project in space group P1 too but with its atoms arranged differently, lies 11 meV per atom below the crystal.", "The magnetic order is undecided, since the lowest states are too close to rank with confidence.", "The gap depends on the order: in r²SCAN+U+rVV10 and on the same k-points, another state, with opposed spins and no net moment, has a gap that is 0.07 eV wider."]}, "run_times": {"this_property": ["Our DFT code, r²SCAN+U+rVV10 single point with Bader charges (19 atoms, 224 k-points, spin-polarised): 2.0 min on 16 vCPUs (AMD EPYC)."]}}